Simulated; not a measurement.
{"material": "amorphous SiO₂/largely crystalline HfO₂ with an oxide layer of 75% Ge and 25% Ba", "family": "dipole layers between amorphous silica and largely crystalline hafnia", "design": {"dopant": "Ba", "codopant": "Ge", "share": 75}, "added_cations_1e14_per_cm2": {"Ba": 1.81, "Ge": 5.44}, "method": "Learned potentials made this structure. NEP89 quenched the two films, and PET-MAD relaxed them, and then, with every mass set to 25 u, melted the middle of the stack at 5000 K, held it at 3200 K for 4.5 ps, cooled it to 1400 K in 9 ps and then to 100 K, and relaxed it. r²SCAN at 500 eV (PAW, Γ point, dipole correction) then relaxed it for up to 12 steps, towards 0.12 eV/Å. Atoms tagged 0 stayed where the potentials put them, and those tagged 2 moved as one body. The undoped stacks' and crystalline oxides' values were calculated beforehand in the DFT code, with the same PAW files. A threshold shift is the vacuum step of a blank, which is the same stack with a layer of HfO₂, less this stack's.", "check_against_measurements": "This method missed its check: for six elements, differences between mean shifts were 0.32 V off, where 0.25 was allowed and predicting no change gives 0.44. That supports a large change's direction, and not its size. The other quantities are unchecked. No measured shift was compared for Ba. No measured shift was compared for Ge.", "limits": "There is no silicon channel, gate metal or fixed charge, and the layer was put at the interface by hand. The potentials have no explicit long-range electrostatics. PET-MAD's energies favour large dipoles more than r²SCAN's do, so it probably exaggerates differences between layers. The slab's free faces can set its gap. The melt's height is fixed by an assumed volume for each oxide, which the added thickness mostly repeats.", "note": "This is one small glass. Its step scatters from glass to glass by 0.6 to 1.2 V, depending on the layer, so only the mean of many is a prediction. A state's shares are as the DFT code divides it among the atoms, and another division would give other shares.", "zero_of_the_shifts": "The blank only adds HfO₂ to HfO₂, which should shift nothing, yet its vacuum step lies 0.26 ± 0.05 V from that of the stack with no layer, for an unknown cause. So the zero of these shifts is unsure by about that much, and those from the blank were mostly more negative than the measured ones.", "threshold_shift_of_all_cells_V": {"mean": -0.513, "standard_error": 0.077, "cells": 126, "mean_from_the_stack_with_no_layer": -0.243}, "r2SCAN": {"vacuum_step_hafnia_less_silica_eV": -1.279, "slab_gap_eV": 4.242, "highest_filled_state_shares": {"Si": 0.0, "O": 0.95, "Hf": 0.05, "Ge": 0.0, "Ba": 0.0}, "lowest_empty_state_shares": {"Si": 0.03, "O": 0.59, "Hf": 0.15, "Ge": 0.21, "Ba": 0.02}, "threshold_shift_V": 0.317, "largest_force_left_eV_per_angstrom": 0.374, "dopants": {"Ba": {"effective_coordination_number": 6.76, "oxygen_bond_angstrom": 2.779, "share_of_its_oxygens_on_Si": 0.29, "share_of_its_oxygens_on_Hf": 0.57}, "Ge": {"effective_coordination_number": 4.15, "oxygen_bond_angstrom": 1.775, "share_of_its_oxygens_on_Si": 0.3, "share_of_its_oxygens_on_Hf": 0.5}}, "Si_O_Si_bridges": 45, "oxygens_on_one_Si": 7, "O_O_bonds": 0}, "structure_from_the_learned_potentials": {"cell_angstrom": [10.5, 10.5, 29.0], "elements": "Si O Si O O Si Si O Si O O O O Si O Si O O O O Si O Si O O Si Si Si O O O O Si O O Si O O O Si O O O Si O Si O O O O O O O Si Si O O O O O O O Si Si Si O Si O O Si O O Hf Hf Hf Hf Hf O O O Hf Hf O Hf Hf O O O O O O Hf O O O O O O Hf Hf O Hf O O O O O O Hf O O O Hf O Hf O Hf Hf O O O O O Hf O Hf O O O O O Hf Hf O Hf Hf O O O O O O O O Ge O O O O O Ge O Ge Ge O Ba O Ge O Ba O O O Ge O O", "tags": "1111001010010000000001011110000101010010101000101011001100011111111100112221222221112211211212121111121211121212221211212212121212211221211121221111111111111111111111", "positions_angstrom": [[7.312, 4.825, 8.915], [9.332, 8.988, 17.844], [0.453, 1.808, 11.093], [1.345, 9.442, 18.486], [0.617, 8.298, 5.605], [5.634, 7.336, 8.285], [6.48, 2.32, 13.561], [6.863, 6.361, 8.735], [10.162, 9.454, 11.747], [8.092, 10.269, 7.681], [0.619, 5.64, 5.74], [5.01, 8.149, 9.552], [3.835, 1.949, 5.114], [0.667, 4.243, 6.571], [4.625, 6.351, 7.459], [8.202, 0.136, 6.087], [4.425, 3.103, 7.356], [7.179, 9.641, 5.275], [0.771, 4.534, 8.169], [8.822, 2.155, 8.315], [4.677, 1.736, 8.194], [6.191, 4.068, 9.825], [8.435, 2.931, 6.948], [2.278, 10.23, 9.737], [2.547, 4.588, 16.129], [6.031, 4.219, 11.433], [3.097, 0.888, 10.536], [1.352, 7.004, 6.201], [7.817, 1.752, 5.964], [5.42, 7.312, 5.113], [9.778, 3.491, 6.248], [10.339, 9.293, 10.119], [3.579, 0.453, 5.758], [7.203, 3.467, 14.411], [2.006, 3.444, 6.138], [4.804, 8.922, 10.992], [9.753, 10.49, 5.606], [1.272, 7.04, 7.834], [2.874, 5.737, 9.647], [5.799, 8.831, 5.679], [3.828, 7.85, 11.732], [2.869, 7.014, 5.652], [2.083, 1.889, 11.37], [7.788, 0.97, 8.73], [6.238, 1.427, 8.518], [0.658, 9.84, 6.102], [8.742, 4.775, 9.716], [2.009, 0.063, 5.548], [0.444, 6.388, 10.158], [0.725, 9.852, 7.712], [7.839, 0.554, 10.309], [7.196, 0.973, 12.906], [3.978, 0.544, 7.336], [3.627, 3.347, 5.96], [0.574, 6.562, 11.761], [0.322, 1.331, 9.539], [5.976, 8.555, 7.272], [4.214, 4.76, 5.361], [7.401, 4.099, 7.471], [1.998, 5.942, 12.256], [0.38, 8.077, 12.293], [3.89, 1.905, 9.582], [9.067, 4.467, 11.284], [1.378, 5.874, 8.95], [7.43, 10.346, 11.748], [5.66, 2.892, 12.235], [0.75, 10.282, 9.229], [9.832, 5.59, 12.243], [4.566, 9.791, 5.197], [4.319, 6.324, 5.857], [10.016, 3.122, 11.383], [4.881, 5.33, 11.747], [6.862, 4.331, 22.355], [9.45, 2.578, 23.454], [4.2, 9.58, 23.446], [2.591, 7.863, 18.499], [9.452, 9.578, 23.451], [8.303, 0.832, 23.879], [5.453, 6.079, 21.87], [2.732, 6.08, 22.066], [1.616, 4.331, 22.358], [5.248, 5.914, 19.796], [4.242, 4.269, 19.249], [0.145, 2.646, 19.701], [9.449, 6.077, 23.453], [5.494, 4.334, 23.83], [9.26, 7.731, 20.056], [1.239, 0.146, 16.504], [0.243, 7.833, 23.82], [1.273, 4.294, 20.23], [7.016, 7.739, 16.607], [1.616, 7.831, 22.35], [6.563, 7.754, 20.172], [8.302, 4.331, 23.882], [5.53, 9.69, 15.332], [0.243, 4.326, 23.827], [6.467, 5.788, 18.222], [9.1, 2.694, 18.202], [2.491, 0.644, 18.242], [10.226, 9.117, 15.959], [4.068, 1.003, 19.615], [6.865, 7.826, 22.351], [9.302, 4.297, 20.176], [2.729, 2.583, 22.07], [8.542, 8.802, 14.936], [3.804, 1.402, 16.742], [6.511, 2.676, 18.207], [0.205, 2.573, 21.872], [5.216, 2.603, 19.81], [7.984, 6.077, 22.06], [4.116, 7.573, 19.738], [5.45, 2.589, 21.87], [6.866, 0.831, 22.352], [2.729, 9.582, 22.058], [10.331, 9.4, 19.769], [5.492, 0.832, 23.818], [7.812, 0.984, 18.4], [5.226, 9.596, 19.68], [8.303, 7.824, 23.879], [1.222, 6.231, 18.209], [7.978, 2.583, 22.065], [3.053, 7.835, 23.877], [1.376, 2.536, 17.874], [4.2, 2.582, 23.456], [0.096, 4.7, 16.144], [1.614, 0.831, 22.352], [1.412, 1.008, 20.088], [3.052, 0.829, 23.877], [1.34, 7.718, 20.266], [0.202, 9.582, 21.866], [5.493, 7.831, 23.823], [7.786, 7.654, 18.486], [7.955, 4.291, 18.737], [3.052, 4.334, 23.887], [4.201, 6.081, 23.456], [10.491, 6.003, 19.798], [5.452, 9.577, 21.863], [0.338, 7.259, 15.643], [6.579, 0.904, 20.2], [6.626, 4.285, 20.312], [0.208, 6.076, 21.873], [3.825, 9.518, 18.178], [0.243, 0.826, 23.826], [7.976, 9.578, 22.069], [7.162, 9.362, 15.92], [7.876, 0.393, 16.474], [3.1, 0.159, 14.29], [0.054, 0.527, 11.995], [6.734, 9.63, 18.421], [2.863, 7.188, 16.629], [1.245, 3.37, 16.308], [9.347, 0.668, 19.683], [3.442, 6.199, 11.276], [1.512, 0.644, 14.836], [5.264, 1.885, 14.571], [8.603, 5.909, 14.814], [7.569, 4.582, 11.945], [1.458, 6.08, 16.433], [6.271, 9.217, 11.59], [5.031, 3.975, 16.252], [8.999, 5.955, 18.213], [8.63, 9.354, 12.174], [0.296, 10.075, 14.256], [4.45, 0.55, 15.341], [4.18, 10.417, 11.238], [1.268, 2.392, 14.85]]}, "structure_after_r2SCAN": {"cell_angstrom": [10.5, 10.5, 29.0], "elements": "Si O Si O O Si Si O Si O O O O Si O Si O O O O Si O Si O O Si Si Si O O O O Si O O Si O O O Si O O O Si O Si O O O O O O O Si Si O O O O O O O Si Si Si O Si O O Si O O Hf Hf Hf Hf Hf O O O Hf Hf O Hf Hf O O O O O O Hf O O O O O O Hf Hf O Hf O O O O O O Hf O O O Hf O Hf O Hf Hf O O O O O Hf O Hf O O O O O Hf Hf O Hf Hf O O O O O O O O Ge O O O O O Ge O Ge Ge O Ba O Ge O Ba O O O Ge O O", "tags": "1111001010010000000001011110000101010010101000101011001100011111111100112221222221112211211212121111121211121212221211212212121212211221211121221111111111111111111111", "positions_angstrom": [[7.258, 4.802, 8.921], [8.607, 8.121, 17.456], [0.434, 1.591, 11.165], [0.587, 8.435, 17.884], [0.617, 8.298, 5.605], [5.634, 7.336, 8.285], [6.038, 1.841, 13.41], [6.863, 6.361, 8.735], [10.195, 9.178, 11.985], [8.092, 10.269, 7.681], [0.619, 5.64, 5.74], [4.878, 8.094, 9.496], [3.835, 1.949, 5.114], [0.667, 4.243, 6.571], [4.625, 6.351, 7.459], [8.202, 0.136, 6.087], [4.425, 3.103, 7.356], [7.179, 9.641, 5.275], [0.771, 4.534, 8.169], [8.822, 2.155, 8.315], [4.677, 1.736, 8.194], [6.117, 4.02, 9.785], [8.435, 2.931, 6.948], [2.329, 10.214, 9.629], [1.856, 3.617, 15.845], [5.932, 3.969, 11.388], [3.108, 0.813, 10.518], [1.352, 7.004, 6.201], [7.817, 1.752, 5.964], [5.42, 7.312, 5.113], [9.778, 3.491, 6.248], [10.528, 9.097, 10.289], [3.579, 0.453, 5.758], [6.554, 2.95, 14.444], [2.006, 3.444, 6.138], [4.719, 8.786, 10.971], [9.753, 10.49, 5.606], [1.272, 7.04, 7.834], [2.882, 5.704, 9.617], [5.799, 8.831, 5.679], [3.803, 7.67, 11.732], [2.869, 7.014, 5.652], [2.061, 1.8, 11.328], [7.788, 0.97, 8.73], [6.238, 1.427, 8.518], [0.658, 9.84, 6.102], [8.646, 4.646, 9.772], [2.009, 0.063, 5.548], [0.4, 6.163, 10.153], [0.725, 9.852, 7.712], [7.802, 0.491, 10.282], [7.023, 0.683, 12.831], [3.978, 0.544, 7.336], [3.627, 3.347, 5.96], [0.533, 6.216, 11.756], [0.183, 1.097, 9.647], [5.976, 8.555, 7.272], [4.214, 4.76, 5.361], [7.401, 4.099, 7.471], [1.978, 5.592, 12.219], [0.387, 7.696, 12.271], [3.926, 1.859, 9.607], [8.989, 4.188, 11.287], [1.383, 5.849, 8.937], [7.384, 10.133, 11.629], [5.451, 2.585, 12.035], [0.756, 10.105, 9.285], [9.769, 5.276, 12.243], [4.566, 9.791, 5.197], [4.319, 6.324, 5.857], [9.913, 2.846, 11.418], [4.849, 5.13, 11.771], [6.141, 3.327, 22.0], [8.729, 1.574, 23.098], [3.478, 8.576, 23.091], [1.917, 6.898, 18.171], [8.731, 8.573, 23.096], [7.582, -0.173, 23.524], [4.732, 5.074, 21.515], [2.011, 5.076, 21.711], [0.895, 3.327, 22.002], [4.56, 4.957, 19.449], [3.545, 3.324, 18.895], [-0.566, 1.646, 19.345], [8.728, 5.072, 23.098], [4.772, 3.329, 23.475], [8.58, 6.81, 19.647], [0.722, -0.696, 15.99], [-0.478, 6.829, 23.464], [0.553, 3.292, 19.873], [6.356, 6.903, 16.197], [0.895, 6.827, 21.995], [5.88, 6.764, 19.82], [7.581, 3.327, 23.526], [4.966, 8.907, 14.77], [-0.478, 3.322, 23.472], [5.769, 4.875, 17.853], [8.409, 1.716, 17.854], [1.84, -0.332, 17.798], [9.719, 8.279, 15.718], [3.352, 0.069, 19.215], [6.144, 6.822, 21.996], [8.592, 3.327, 19.792], [2.008, 1.579, 21.715], [8.042, 8.024, 14.647], [3.23, 0.469, 16.351], [5.812, 1.717, 17.881], [-0.516, 1.569, 21.516], [4.504, 1.651, 19.456], [7.262, 5.072, 21.704], [3.426, 6.614, 19.426], [4.729, 1.585, 21.515], [6.145, -0.174, 21.997], [2.008, 8.577, 21.703], [9.694, 8.471, 19.371], [4.771, -0.172, 23.463], [7.087, 0.031, 18.082], [4.523, 8.64, 19.349], [7.582, 6.819, 23.524], [0.533, 5.29, 17.892], [7.257, 1.578, 21.71], [2.332, 6.83, 23.522], [0.664, 1.558, 17.533], [3.479, 1.578, 23.101], [-0.581, 3.846, 15.875], [0.892, -0.174, 21.997], [0.679, -0.089, 19.675], [2.331, -0.175, 23.522], [0.646, 6.813, 19.898], [-0.52, 8.578, 21.511], [4.772, 6.827, 23.468], [7.08, 6.732, 18.117], [7.256, 3.327, 18.357], [2.331, 3.33, 23.532], [3.48, 5.077, 23.1], [9.766, 5.04, 19.437], [4.731, 8.572, 21.508], [-0.176, 6.443, 15.378], [5.842, -0.076, 19.86], [5.928, 3.324, 19.947], [-0.513, 5.072, 21.518], [3.118, 8.55, 17.857], [-0.478, -0.178, 23.47], [7.254, 8.574, 21.714], [6.552, 8.516, 15.49], [7.087, -0.438, 16.149], [2.532, -0.461, 13.798], [0.224, 0.308, 12.162], [6.028, 8.662, 18.11], [2.327, 6.128, 16.377], [0.509, 2.472, 16.019], [8.627, -0.304, 19.362], [3.409, 6.02, 11.283], [0.917, -0.07, 14.333], [4.712, 1.208, 14.155], [7.975, 5.183, 14.612], [7.488, 4.174, 11.99], [0.84, 5.14, 16.128], [6.228, 9.009, 11.47], [4.346, 3.246, 16.023], [8.29, 5.014, 17.854], [8.594, 9.165, 11.969], [-0.3, 9.281, 13.849], [3.917, -0.191, 14.863], [4.132, 10.289, 11.253], [0.461, 1.608, 14.51]]}, "run_times": ["melt and quench of 2 cells with the learned potential PET-MAD, 64 runs (166 atoms): 2,185 to 6,612 s each on 4 vCPUs (AMD EPYC, Intel Xeon).", "r²SCAN relaxation, 128 runs (166 atoms): 106 to 1,053 s each on 16 vCPUs (AMD EPYC, Intel Xeon).", "HSE06 single point, 4 runs (166 atoms): 388 to 528 s each on 16 vCPUs (AMD EPYC)."]}